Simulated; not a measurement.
{"material": "amorphous Hf₇₀Mg₂₄Lu₆ oxide", "family": "amorphous high-κ oxides", "design": {"base": "Hf", "second": "Lu", "second_percent": 6, "third": "Mg", "third_percent": 24, "fourth": null, "fourth_percent": 0, "nitrogen": 0}, "nominal_atomic_percent": {"Hf": 25.64, "Lu": 2.2, "Mg": 8.79, "O": 63.37}, "method": "One cell of this glass, which learned potentials quenched from the melt and DFT then relaxed. One cell's values scatter about the glass's. Springs kept the hot anions from pairing. So fast a quench leaves more disorder than a real glass has, and the composition may really crystallise or unmix. VASP then calculated the cells in r²SCAN+rVV10 at one k-point, without spin. A cell counts as relaxed if no force is over 0.15 eV/Å. A learned potential proposes how the ions follow a strain or a field, and directions in which it slides are pinned. That can leave one cell's modulus a fifth too high. The moduli are Voigt's averages, an upper bound. Neighbours are counted within 1.32 times the cation's usual distance to its three nearest anions, and their means are over the cations. The mean bond length averages each kind of bond's median. The formation energy is from the elements' crystals and molecules, whose runs had their own cutoff and k-meshes, with no correction. The electrons' responses are plain r²SCAN's. The spectrum is of independent electrons on a finer mesh, with the empty bands raised by HSE06's shift. Tauc's line is fitted where α is 30,000 to 200,000 per cm, and no gap is given where it ends well below the cells' lowest transitions. The index is at 633 nm, from ε∞ in a finite field, with that spectrum's dispersion.", "check_against_measurements": {"summary": "Against measurements on dense films and bulk glasses of oxides and oxynitrides, this method's mean error, and its root-mean-square error in a change, were: density 1% low and 5% (45 cases); Young's modulus 18% low and 21% (29 cases); index 1% high and 3% (34 cases); dielectric constant κ 3% low and 37% (76 cases); Tauc gap 13% low and 23% (31 cases, and 1 with no value). Over amorphous materials of all sorts, they were 1% high and 2% for 50 bond lengths, and 1% high and 13% for 53 coordination numbers. No formation energy or thermal conductivity was compared.", "properties": {"density": {"bar": "met", "least_change_taken_as_resolved": "12%"}, "Young's modulus": {"bar": "missed, with an error in a change of 21% (23% among films), against a bar of 11% and 64% for predicting no change", "least_change_taken_as_resolved": "26%"}, "refractive index": {"bar": "missed, with an error in a change of 4.1% among films, against a bar of 3.5% and 19% for predicting no change", "least_change_taken_as_resolved": "7%"}, "dielectric constant κ": {"bar": "missed, with an error in a change of 37% (45% among films), against a bar of 15% and 90% for predicting no change", "least_change_taken_as_resolved": "57%"}, "Tauc gap": {"bar": "missed, with an error in a change of 23%, against a bar of 9% and 39% for predicting no change", "least_change_taken_as_resolved": "26%"}, "mean bond length": {"bar": "missed, with an error in a change of 2.7% among films, against a bar of 2% and 22% for predicting no change", "least_change_taken_as_resolved": "4%"}, "mean coordination number": {"bar": "missed, with an error in a change of 13% (15% among films), against a bar of 10% and 69% for predicting no change", "least_change_taken_as_resolved": "17%"}}}, "atoms_in_the_cell": {"Hf": 26, "Lu": 2, "Mg": 9, "O": 64}, "density_g_per_cm3": 8.299, "youngs_modulus_gpa": 126.376, "mean_coordination": 6.0, "mean_bond_length_angstrom": 2.104, "formation_energy_ev_per_atom": -3.562, "static_dielectric_constant": 19.477, "refractive_index": 2.007, "tauc_gap_ev": 5.34, "bulk_modulus_gpa": 131.098, "shear_modulus_gpa": 47.179, "electronic_dielectric_constant": 3.918, "hse06_gap_between_levels_at_gamma_ev": 5.237, "failures": [], "structure_from_the_learned_potential": {"cubic_cell_side_angstrom": 10.829, "positions_angstrom": {"Hf": [[9.286, 0.995, 2.891], [3.984, 1.498, 5.13], [1.232, 2.566, 9.996], [4.412, 3.875, 8.017], [10.203, 7.697, 9.175], [3.461, 5.106, 5.21], [8.716, 2.562, 0.164], [0.256, 5.087, 0.739], [10.523, 8.178, 2.13], [4.772, 9.767, 8.596], [4.348, 2.151, 10.825], [0.785, 4.982, 7.406], [2.048, 7.551, 4.335], [7.117, 0.62, 5.387], [6.882, 3.734, 5.632], [4.558, 5.587, 1.823], [10.366, 5.204, 4.329], [9.982, 9.196, 5.638], [0.32, 1.735, 5.389], [8.103, 6.529, 6.254], [2.21, 8.44, 0.195], [4.851, 8.681, 5.465], [7.207, 4.858, 9.433], [7.365, 7.92, 0.124], [7.626, 8.859, 3.394], [2.139, 10.34, 2.659]], "Lu": [[2.048, 2.8, 2.652], [9.312, 1.856, 7.961]], "Mg": [[10.318, 10.446, 10.449], [5.104, 10.439, 2.209], [7.932, 4.735, 2.412], [7.158, 0.158, 0.274], [6.061, 2.801, 2.494], [7.451, 8.975, 7.771], [4.659, 6.982, 9.865], [6.258, 1.499, 8.357], [2.097, 8.423, 7.583]], "O": [[3.709, 9.57, 6.967], [0.125, 2.972, 7.009], [9.805, 5.277, 2.272], [8.848, 9.114, 9.943], [0.785, 9.114, 9.426], [1.793, 4.702, 1.727], [9.977, 5.597, 6.353], [6.084, 2.279, 4.439], [8.247, 4.819, 4.647], [7.468, 0.076, 3.302], [10.649, 3.055, 0.663], [7.451, 4.896, 7.294], [8.621, 7.463, 4.589], [3.485, 6.15, 3.45], [7.95, 9.672, 5.476], [6.581, 9.4, 1.244], [3.102, 2.896, 9.258], [9.065, 1.569, 4.815], [3.082, 9.311, 4.155], [0.217, 7.145, 0.295], [9.866, 9.618, 3.53], [1.435, 5.575, 5.275], [1.008, 8.533, 5.85], [5.747, 3.094, 9.461], [3.524, 7.173, 5.808], [0.144, 7.061, 3.726], [5.253, 10.714, 5.003], [5.76, 8.406, 3.669], [7.847, 1.221, 9.59], [8.272, 2.653, 2.299], [3.369, 8.422, 9.296], [3.52, 0.957, 3.069], [2.36, 1.803, 0.656], [0.63, 0.975, 3.224], [7.542, 4.176, 0.479], [1.793, 8.178, 2.363], [3.35, 6.788, 0.514], [8.457, 6.498, 9.702], [5.285, 5.5, 8.839], [8.837, 3.573, 9.19], [2.146, 1.11, 5.64], [6.012, 6.468, 0.516], [9.053, 0.575, 0.915], [7.47, 2.141, 6.802], [3.355, 3.313, 4.315], [6.409, 7.717, 6.507], [6.382, 10.546, 7.469], [0.362, 3.393, 4.121], [6.058, 4.804, 2.935], [8.542, 7.8, 1.824], [3.369, 9.856, 1.115], [4.771, 2.171, 6.933], [0.749, 4.501, 9.509], [0.577, 9.796, 1.159], [2.753, 4.619, 7.161], [0.879, 6.838, 8.135], [4.841, 0.563, 9.622], [5.188, 4.659, 6.095], [10.288, 0.125, 6.525], [4.321, 3.658, 1.349], [6.152, 8.454, 9.322], [10.762, 1.229, 9.428], [5.763, 1.292, 1.221], [9.167, 8.059, 7.311]]}}, "structure_relaxed_by_dft": {"cubic_cell_side_angstrom": 10.764, "positions_angstrom": {"Hf": [[9.113, 0.987, 2.954], [3.95, 1.53, 5.1], [1.331, 2.538, 9.926], [4.468, 3.795, 7.919], [10.042, 7.672, 9.075], [3.561, 5.084, 5.183], [8.917, 2.692, 0.239], [0.966, 5.273, 0.661], [10.328, 7.856, 2.162], [4.746, 9.704, 8.566], [4.41, 2.11, 0.007], [0.83, 4.957, 7.341], [1.95, 7.479, 4.441], [6.994, 0.57, 5.412], [7.051, 3.586, 5.494], [4.394, 5.521, 1.86], [10.352, 5.159, 4.293], [9.872, 8.966, 5.429], [0.264, 1.691, 5.399], [7.994, 6.445, 6.164], [2.016, 8.399, 0.152], [4.716, 8.624, 5.416], [7.248, 4.737, 9.277], [7.196, 7.831, 0.061], [7.458, 8.791, 3.258], [2.026, 10.169, 2.68]], "Lu": [[1.953, 2.662, 2.679], [9.273, 1.753, 7.958]], "Mg": [[10.228, 10.373, 10.477], [5.027, 10.321, 2.279], [7.868, 5.209, 2.303], [7.148, 0.255, 0.329], [6.143, 2.889, 2.427], [7.337, 8.874, 7.556], [4.417, 6.817, 9.75], [6.282, 1.443, 8.354], [2.028, 8.466, 7.609]], "O": [[3.669, 9.556, 6.941], [0.145, 2.955, 7.019], [10.308, 5.621, 2.24], [8.775, 9.055, 9.998], [0.724, 9.122, 9.332], [2.315, 4.598, 1.884], [9.93, 5.582, 6.294], [6.012, 2.262, 4.387], [8.288, 4.809, 4.467], [7.333, 0.099, 3.314], [0.118, 3.27, 0.737], [7.482, 4.762, 7.167], [8.319, 7.375, 4.473], [3.551, 6.275, 3.549], [7.873, 9.585, 5.42], [6.664, 9.369, 1.247], [3.18, 2.779, 9.156], [8.822, 1.809, 4.796], [2.973, 9.202, 4.16], [0.133, 7.13, 0.19], [9.587, 9.475, 3.328], [1.452, 5.491, 5.204], [1.003, 8.617, 5.937], [5.82, 3.063, 9.367], [3.416, 7.124, 5.918], [10.686, 7.295, 4.119], [5.143, 10.646, 4.968], [5.555, 8.524, 3.553], [7.886, 1.293, 9.605], [8.252, 2.726, 2.24], [3.315, 8.418, 9.301], [3.346, 0.886, 3.087], [2.437, 1.773, 0.65], [0.494, 0.844, 3.319], [7.72, 4.382, 0.455], [1.626, 7.865, 2.389], [2.788, 6.471, 0.251], [8.282, 6.524, 9.49], [5.311, 5.448, 8.762], [8.953, 3.579, 9.118], [2.108, 1.193, 5.654], [5.596, 6.652, 0.596], [9.095, 0.69, 0.963], [7.42, 2.078, 6.829], [3.352, 3.326, 4.239], [6.286, 7.619, 6.392], [6.342, 10.476, 7.392], [0.321, 3.33, 4.073], [6.0, 4.909, 2.922], [8.278, 7.365, 1.814], [3.282, 9.648, 1.185], [4.741, 2.032, 6.92], [1.028, 4.513, 9.454], [0.524, 9.603, 1.201], [2.809, 4.591, 7.099], [0.835, 6.803, 8.11], [5.026, 0.492, 9.674], [5.276, 4.486, 5.992], [10.108, 0.102, 6.342], [4.632, 3.673, 1.16], [6.098, 8.365, 9.173], [10.707, 1.242, 9.501], [5.709, 1.244, 1.333], [9.066, 7.979, 7.182]]}}, "run_times": ["melt and quench on the learned potential PET-MAD-S 1.6 (with VASP's single points, to correct its pressure), 6 runs (101 atoms): 6,065 to 9,370 s each on 4 vCPUs (AMD EPYC).", "r²SCAN+rVV10 relaxation in VASP, 6 runs (101 atoms): 313 to 3,295 s each on 16 vCPUs (AMD EPYC, Intel Xeon).", "r²SCAN response to a field in VASP, 4 runs (101 atoms): 1,412 to 2,659 s each on 16 vCPUs (AMD EPYC, Intel Xeon).", "r²SCAN+rVV10 force constants in VASP, 4 runs (101 atoms): 380 to 1,006 s each on 16 vCPUs (AMD EPYC, Intel Xeon).", "r²SCAN+rVV10 elastic constants in VASP, 6 runs (101 atoms): 518 to 1,839 s each on 16 vCPUs (AMD EPYC, Intel Xeon).", "HSE06 levels in VASP, 4 runs (101 atoms): 222 to 420 s each on 16 vCPUs (AMD EPYC, Intel Xeon).", "r²SCAN optical spectrum in VASP, 4 runs (101 atoms): 667 to 974 s each on 16 vCPUs (AMD EPYC, Intel Xeon)."]}